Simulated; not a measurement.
{"formula": "CaPtSi3", "space_group": "I4mm", "property": "Seebeck coefficient against doping and temperature", "of": {"carriers": "electrons"}, "method": {"name": "Boltzmann equation at a constant relaxation time, on r²SCAN's bands with spin–orbit coupling", "program": "The DFT code and BoltzTraP2 26.3.1", "known_error": "In our tests on six undoped semimetals at 300 K, it had the wrong sign in four, and missed the measured coefficients by 9 to 177 μV/K. In later tests with the DFT code on ScAs and WSi₂, whose bands overlap by over 1 eV, it had the right signs, and missed their small coefficients by up to 7 μV/K. Our only test on a doped crystal whose bands overlap by over 0.1 eV in r²SCAN was Cu₃SbSe₄, which is really a semiconductor, and there it missed measured coefficients by up to 340 μV/K."}, "notes": ["Each mass is that of one parabolic band with as many electrons and the same conductivity or Seebeck coefficient. Those are of the electrons alone, and count the undoped crystal's own among them.", "The values without an axis are for grains of all orientations side by side.", "While one sign of carrier conducts, the coefficient depends on how the relaxation time changes with energy, and not on its length. The second set of values has scattering in proportion to the density of states, which in doped crystals missed measurements by more, nearly always falling short, and sometimes had the wrong sign. Among undoped semimetals it had the measured sign in CoSi, NbP, NbAs, TaAs and ScAs, but on r²SCAN's bands not in Fe₂VAl.", "Doping only moves the Fermi level in the static crystal's bands, which is crude at 10²¹ per cm³. Phonon drag and polarons are left out, and whether the crystal can be so doped or so heated isn't calculated."], "caution": "Some of these results are doubtful; see the notes after them.", "structure": {"cell": {"a": 4.224, "c": 9.851}, "sites": [["Ca", "2a", 0, 0, 0], ["Pt", "2a", 0, 0, 0.358], ["Si", "2a", 0, 0, 0.5994], ["Si", "4b", 0, 0.5, 0.2407]], "relaxed_in": "r²SCAN", "starting_structure": "a calculated one from the Materials Project"}, "values": {"net_doping_per_cm3": [1e+18, 1e+19, 1e+20, 1e+21], "seebeck_coefficient_microvolt_per_K": {"300 K": [-1, -1, -1, -1], "600 K": [-2, -2, -2, -3], "900 K": [-4, -4, -4, -4]}, "seebeck_coefficient_with_scattering_by_density_of_states_microvolt_per_K": {"300 K": [-4, -4, -4, -4], "600 K": [-5, -5, -6, -7], "900 K": [-7, -7, -7, -8]}, "seebeck_coefficient_by_axis_microvolt_per_K": {"a": {"300 K": [-3, -3, -3, -3], "600 K": [-5, -5, -5, -6], "900 K": [-8, -8, -8, -9]}, "c": {"300 K": [3, 3, 3, 2], "600 K": [5, 5, 5, 5], "900 K": [8, 8, 8, 8]}}, "conductivity_over_relaxation_time_1e18_per_ohm_m_s": {"300 K": [420, 420, 420, 420], "600 K": [420, 420, 420, 420], "900 K": [420, 420, 420, 420]}, "conductivity_over_relaxation_time_by_axis_1e18_per_ohm_m_s": {"a": {"300 K": [450, 450, 450, 460], "600 K": [450, 450, 450, 460], "900 K": [450, 450, 450, 460]}, "c": {"300 K": [350, 350, 350, 340], "600 K": [350, 350, 350, 340], "900 K": [350, 350, 350, 340]}}, "undoped_seebeck_coefficient_microvolt_per_K": {"300 K": -1, "600 K": -2, "900 K": -4}, "undoped_seebeck_coefficient_with_scattering_by_density_of_states_microvolt_per_K": {"300 K": -4, "600 K": -5, "900 K": -7}, "undoped_seebeck_coefficient_by_axis_microvolt_per_K": {"a": {"300 K": -3, "600 K": -5, "900 K": -8}, "c": {"300 K": 3, "600 K": 5, "900 K": 8}}, "undoped_conductivity_over_relaxation_time_1e18_per_ohm_m_s": {"300 K": 420, "600 K": 420, "900 K": 420}, "undoped_conductivity_over_relaxation_time_by_axis_1e18_per_ohm_m_s": {"a": {"300 K": 450, "600 K": 450, "900 K": 450}, "c": {"300 K": 350, "600 K": 350, "900 K": 350}}, "undoped_carriers_of_each_sign_per_cm3": {"300 K": 3.6e+21, "600 K": 3.7e+21, "900 K": 3.7e+21}, "fermi_level_above_the_conduction_band_bottom_eV": {"300 K": [0.84, 0.84, 0.85, 0.91], "600 K": [0.84, 0.84, 0.85, 0.91], "900 K": [0.84, 0.85, 0.85, 0.91]}, "conductivity_mass_in_electron_masses": {"300 K": [0.43, 0.43, 0.43, 0.45], "600 K": [0.43, 0.43, 0.43, 0.45], "900 K": [0.44, 0.44, 0.44, 0.46]}, "seebeck_mass_in_electron_masses": {"300 K": [0.96, 0.96, 0.96, 0.92], "600 K": [0.93, 0.93, 0.93, 0.91], "900 K": [0.92, 0.92, 0.92, 0.9]}, "highest_power_factor_over_relaxation_time_1e10_W_per_m_K2_s": {"300 K": 0.069, "600 K": 0.3, "900 K": 0.7}, "doping_at_that_power_factor_per_cm3": {"300 K": 1e+21, "600 K": 1e+21, "900 K": 1e+21}, "seebeck_coefficient_at_that_power_factor_microvolt_per_K": {"300 K": -1, "600 K": -3, "900 K": -4}, "overlap_of_these_bands_eV": 2.45}, "ground_state": {"method": "r²SCAN", "program": "dft", "energy_above_hull_meV_per_atom": 12, "magnetic_order": "none"}, "notes_on_the_results": {"notes": ["The undoped crystal's own electrons and holes change the coefficient by 10 μV/K or more up to 10²¹ per cm³ at 300 K, up to 10²¹ at 600 K and up to 10²¹ at 900 K, and the second set's often at heavier doping and lower temperature too. Those values hang on the overlap, and on giving electrons and holes the same relaxation time.", "The bands have an overlap of 2.45 eV, against an overlap of 2.48 eV without spin–orbit coupling. A narrow gap or an overlap can change much with the method, and these results with it.", "Within 0.3 eV of their bottom, the conduction bands have minima at a point near k = (0.31, 0.06, 0) (8 valleys, with one spin). Here k is in the reciprocal axes of the conventional cell. Valleys with a barrier of under 15 meV between them count as one. Where the coupling parts the spins, a valley that is named for a point may lie beside it.", "BoltzTraP2 interpolated the bands from 835 k-points that symmetry leaves distinct, and misses further points in and around the overlap by about 9 meV.", "If the real crystal has a gap, even HSE06 may leave it too narrow or closed, since the structure was relaxed without one, which can move the bonds that set it.", "The undoped values hang on the overlap, and the coefficient above all on the assumption that electrons and holes have the same relaxation time.", "The highest power factor is sought among the dopings of 10¹⁷ to 10²¹ per cm³ that give the coefficient the carriers' own sign, and leave the Fermi level within 0.5 eV of the overlap. At 300, 600 and 900 K it is still rising at one of those limits. At 300, 600 and 900 K its coefficient is under 100 μV/K in size, so the carriers' own conduction of heat would leave a poor thermoelectric."]}, "run_times": {"this_property": ["r²SCAN+SOC single point with band energies, 4 runs (5 atoms, 600 k-points): from 12 s (bands at 60 k-points) to 50 s (bands at 273 k-points) on 16 vCPUs, summing to 1.7 min.", "BoltzTraP2, band interpolation and Boltzmann transport (5 atoms, 14 bands, 835 irreducible k-points): 53 s on 4 vCPUs (AMD EPYC).", "BoltzTraP2, band interpolation and search for valleys (5 atoms, 14 bands, 835 irreducible k-points): 42 s on 4 vCPUs (AMD EPYC).", "Together these used 34 vCPU-minutes."]}}